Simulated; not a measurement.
{"formula": "UH12C8O6", "space_group": "P-1", "property": "Seebeck coefficient against doping and temperature", "of": {"carriers": "electrons"}, "method": {"name": "Boltzmann equation at a constant relaxation time, on r²SCAN's bands with spin–orbit coupling and without rVV10", "program": "The DFT code and BoltzTraP2 26.3.1", "known_error": "In our only tests with gaps over 1 eV in r²SCAN, on three oxides and TiCoSb, whose gaps reach 2.2 eV, it fell short of all 14 measured coefficients, typically by a third. Our checks add no k-points between the lines that a note describes, so a value can occasionally be off by several times what they show, above all where many bands cross near an edge, as in a supercell."}, "notes": ["Each mass is that of one parabolic band with as many electrons and the same conductivity or Seebeck coefficient.", "While one sign of carrier conducts, the coefficient depends on how the relaxation time changes with energy, and not on its length. The second set of values has scattering in proportion to the density of states, which in doped crystals missed measurements by more, nearly always falling short, and sometimes had the wrong sign.", "The highest power factor is sought among the dopings of 10¹⁷ to 10²¹ per cm³ that give the coefficient the carriers' own sign, and leave the Fermi level within 0.5 eV of the gap.", "Doping only moves the Fermi level in the static crystal's bands, which is crude at 10²¹ per cm³. Phonon drag and polarons are left out, and whether the crystal can be so doped or so heated isn't calculated.", "The remaining notes are on the crystal's structure and ground state.", "The gap in r²SCAN+rVV10 is typically 20 to 30% too narrow, by our tests.", "With spin–orbit coupling a gap in r²SCAN+rVV10 is usually too narrow, so it needn't be nearer the real one than the gap without."], "caution": "Some of these results are doubtful; see the notes after them.", "values": {"net_doping_per_cm3": [1e+18, 1e+19, 1e+20, 1e+21], "seebeck_coefficient_microvolt_per_K": {"300 K": [-773, -574, -375, -167], "600 K": [-786, -588, -389, -183], "900 K": [-798, -599, -400, -196]}, "seebeck_coefficient_with_scattering_by_density_of_states_microvolt_per_K": {"300 K": [-777, -578, -379, -170], "600 K": [-785, -587, -387, -181], "900 K": [-795, -597, -398, -193]}, "seebeck_coefficient_by_axis_microvolt_per_K": {"best conducting": {"300 K": [-773, -574, -375, -167], "600 K": [-786, -588, -388, -183], "900 K": [-797, -599, -400, -196]}, "second": {"300 K": [null, null, null, -222], "600 K": [-837, -639, -440, -238], "900 K": [-843, -648, -450, -248]}, "third": {"300 K": [null, null, null, null], "600 K": [null, null, null, null], "900 K": [null, null, null, null]}}, "conductivity_over_relaxation_time_1e18_per_ohm_m_s": {"300 K": [0.0004, 0.004, 0.04, 0.36], "600 K": [0.0002, 0.002, 0.02, 0.18], "900 K": [0.00013, 0.0013, 0.012, 0.11]}, "conductivity_over_relaxation_time_by_axis_1e18_per_ohm_m_s": {"best conducting": {"300 K": [0.0012, 0.012, 0.12, 1.1], "600 K": [0.0006, 0.006, 0.06, 0.53], "900 K": [0.00037, 0.0037, 0.037, 0.33]}, "second": {"300 K": [null, null, null, 0.0043], "600 K": [3.4e-06, 3.4e-05, 0.00034, 0.0032], "900 K": [2.7e-06, 2.7e-05, 0.00026, 0.0025]}, "third": {"300 K": [null, null, null, null], "600 K": [null, null, null, null], "900 K": [null, null, null, null]}}, "fermi_level_above_the_conduction_band_bottom_eV": {"300 K": [-0.21, -0.15, -0.09, -0.02], "600 K": [-0.44, -0.32, -0.2, -0.08], "900 K": [-0.68, -0.51, -0.33, -0.14]}, "conductivity_mass_in_electron_masses": {"300 K": [70, 70, 71, 79], "600 K": [140, 140, 140, 160], "900 K": [220, 220, 230, 250]}, "seebeck_mass_in_electron_masses": {"300 K": [8.7, 8.7, 8.6, 7.2], "600 K": [4.8, 4.8, 4.8, 4.1], "900 K": [3.5, 3.5, 3.5, 3.1]}, "highest_power_factor_over_relaxation_time_1e10_W_per_m_K2_s": {"300 K": 1.1, "600 K": 0.61, "900 K": 0.43}, "doping_at_that_power_factor_per_cm3": {"300 K": 7e+20, "600 K": 8e+20, "900 K": 9e+20}, "seebeck_coefficient_at_that_power_factor_microvolt_per_K": {"300 K": -200, "600 K": -205, "900 K": -207}, "gap_of_these_bands_eV": 2.4}, "structure": {"cell": {"a": 4.365, "b": 5.372, "c": 10.487, "alpha": 80.05, "beta": 80.95, "gamma": 85.37}, "sites": [["U", "1a", 0, 0, 0], ["H", "2i", 0.1954, 0.7815, 0.6845], ["H", "2i", 0.2144, 0.5681, 0.3398], ["H", "2i", 0.213, 0.1805, 0.5163], ["H", "2i", 0.2975, 0.5913, 0.5626], ["H", "2i", 0.3056, -0.0017, 0.3908], ["H", "2i", 0.3145, 0.3812, 0.2198], ["C", "2i", 0.3932, 0.6966, 0.6264], ["C", "2i", 0.4092, 0.096, 0.456], ["C", "2i", 0.416, 0.4822, 0.2838], ["C", "2i", 0.4157, 0.3063, 0.8027], ["O", "2i", 0.0502, 0.738, 0.9161], ["O", "2i", 0.149, 0.2553, 0.7877], ["O", "2i", 0.4654, 0.8295, 0.1016]], "relaxed_in": "r²SCAN+rVV10", "starting_structure": "a measured one from the Crystallography Open Database"}, "ground_state": {"method": "r²SCAN+rVV10", "program": "dft", "energy_above_hull_meV_per_atom": 107, "magnetic_order": "none"}, "notes_on_the_results": {"notes": ["Those differ slightly, which adds to the error of any difference between the runs, and can by itself fail a check.", "The electrons are so heavy that they may hop rather than move in bands, which the calculation assumes.", "The bands have a gap of 2.40 eV, against a gap of 2.72 eV without spin–orbit coupling. r²SCAN puts empty f bands too low and filled ones too high, so these results would be unreliable if the narrow f bands of U lay near a band edge, which this calculation doesn't tell.", "Within 0.3 eV of their bottom, the conduction bands have minima at the zone-boundary point k = (0, 0.5, 0) (one valley) and at the zone-boundary point k = (0, 0.5, 0) (one valley, 0.14 eV higher). Here k is in the reciprocal axes of the conventional cell. Valleys with a barrier of under 15 meV between them count as one. Where two bands cross, the interpolation can make the crossing look like a valley.", "The electrons are so heavy that their band is probably the f band of U, so these values are unreliable.", "The sums count the calculated bands' states within 1.2 eV of the band edges, with BoltzTraP2's limit on the Fermi function's argument (fd._FD_XMAX) set to 60. For the second set, our script finds the mean squared velocity at each energy in bins of 0.005 meV, on up to eight randomly shifted k-meshes.", "BoltzTraP2 interpolated the bands from 710 k-points that symmetry leaves distinct, and misses further points near the edges by about 1 meV. The crystal's lattice planes lie up to 10.2 Å apart, so each k-point near a band edge was put on a line of 12 across the zone, at right angles to those planes. As a check, the sums were repeated with lines of half as many, and with a Fourier series that is smoother from one line to the next, each time with other random shifts. That changes the given tables of Seebeck coefficients and conductivities by 5% or less, with a coefficient's size taken as at least 86 μV/K and at most 500. Any that it changes by over 5%, or doesn't give, is null, as is an axis's coefficient wherever its conductivity is. So is any mass or power factor that rests on one, or itself changes by over 10%, or whose best doping isn't settled.", "The values without an axis are for grains of all orientations side by side. In so low a symmetry the axes are the conductivity's principal ones, which are found anew at each doping and temperature. It can conduct under 5% as well along the second and along the third as it does at best, so the coefficient there is of little use.", "The remaining notes are on the crystal's structure and ground state.", "Its volume ends 6% smaller than in the measured structure from which it began. The calculation leaves out thermal and zero-point expansion."]}, "run_times": {"this_property": ["r²SCAN single point, 2 runs (27 atoms): 5 s (48 k-points) and 12 s (180 k-points) on 16 vCPUs (AMD EPYC).", "r²SCAN single point with band energies, 2 runs (27 atoms, 48 k-points): 8 s (bands at 37 k-points) and 14 s (bands at 147 k-points) on 16 vCPUs (AMD EPYC).", "r²SCAN+SOC single point with band energies, 2 runs (27 atoms, 48 k-points): 25 s (bands at 91 k-points) and 34 s (bands at 123 k-points) on 16 vCPUs (AMD EPYC).", "r²SCAN+SOC single point with band energies, 3 runs (27 atoms, 48 k-points): from 5.1 min to 9.2 min (both of those: bands at 181 k-points) on 16 vCPUs (Intel Xeon), summing to 20 min.", "BoltzTraP2, band interpolation and Boltzmann transport, 3 runs (27 atoms, 12 bands): from 13 s (356 irreducible k-points) to 28 s (710 irreducible k-points) on 4 vCPUs (AMD EPYC), summing to 61 s.", "BoltzTraP2, band interpolation and search for valleys (27 atoms, 12 bands, 174 irreducible k-points): 2 s on 4 vCPUs (Intel Xeon).", "Together these used 5.9 vCPU-hours."]}}